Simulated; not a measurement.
{"property": "binding energies and charge levels of a defect pair", "host": "rock-salt MgO", "formula": "MgO", "space_group": "Fm-3m", "defect": "N on a site of O next to Sc on a site of Mg", "symbol": "N_O–Sc_Mg", "method": "The defects' values and the gaps are calculated by DFT, and not measured. The main ones are the hybrid HSE06's, with PBE0's and r²SCAN's beside them where those were obtained. The program is the DFT code, a plane-wave PAW code, at 420 eV, with one mean-value k-point in each supercell. In every functional the cell is held at r²SCAN's lattice, and the host's sites and the distances between them are r²SCAN's. At each charge r²SCAN relaxed many starts in the small cell (sites, bonds made or broken, spins and random moves), and the best of those in the main cell. HSE06 then relaxed the best few at the charges that might be stable, with further starts where a carrier might settle on one atom. PBE0, whose gap is wider, relaxed HSE06's lowest states again. Charged cells have Kumagai and Oba's correction (Phys. Rev. B 89, 195205), by our own code, with the static permittivity. Band edges are the perfect crystal's in the same functional, a hybrid's from a coarse mesh plus r²SCAN's change to a fine one, and they aren't shifted to the measured gap. As a check of the size, r²SCAN's lowest structures were relaxed again in the large cell. There is no spin–orbit coupling, dispersion term or vibrational energy. Each run's spin is collinear and fixed. Open shells with no net spin were tried only on dangling bonds in a covalent crystal, or where some moments had turned over by themselves. Holes on separate anions were mostly tried only with parallel spins, so their net spin is undecided.", "known_error": "Against 60 measured levels of pairs, most of them in Si and none a deep one in an oxide, this method's HSE06 missed by 0.09 eV on average and by at most 0.42, so close levels or spins may be in the wrong order, and 14 of the 60 came out metastable or at or beyond a band's edge. Against 18 measured binding energies HSE06 missed by 0.21 eV on average and by at most 0.74, nearly always binding too strongly. Other functionals' values weren't checked against measurements. Levels in wide-gap oxides and nitrides are probably less sure, since they move with the share of exact exchange. The large cell moved about 95% of r²SCAN's levels and bindings by 0.09 eV or less, though it tends to move a layered host's further. Searching 61 defects again, with three times the random moves, found a lower state in HSE06 for 5 of them, by 0.2 to 0.5 eV, and at 7 of 183 stable charges.", "definitions": "The two parts are nearest neighbours of their kinds of site, and an interstitial lies beside its partner or on an atom beside it. A binding energy is the separate parts' energy less the pair's, so it's positive where they attract. At a fixed charge the parts share it in the cheapest way that their counted states allow, which may leave a hole (h⁺) or an electron (e⁻) to the crystal. At a given Fermi level each has its own stable charge, and electrons come and go at that level. A neutral defect is the lowest of its neutral state and its charged ones with their carriers given to the crystal, at the band's edge or self-trapped. Each charge has the lowest sites, shape and spin that were found for it, so a level may join states on unlike sites. Levels are thermodynamic. Stable charges, structures and unlabelled values are HSE06's. A level at or just beyond an edge is of a localised state, and may lie inside the real gap, above all where HSE06's is too narrow. Another functional's values are for the same charges, from its own valence band, and may lie outside its own gap. They're left out where no such state was obtained in it, or its lowest isn't counted. A state isn't counted if a carrier has over 30% of its weight spread on the far half of the atoms, so shallow, hydrogen-like levels are missing, and such a donor or acceptor shows as charged across the gap. Nor is one in which the host breaks down at an extreme charge, by joining its anions with more holes than the parts bring or by further atoms leaving their sites, though most that have a milder charge's shape do count, as do most pairs with v_O at +2. Such states weren't searched in full. A state's energy is its cell's less the perfect cell's, with its electrons exchanged at the valence band's top and no reservoir for its atoms. Its nearest atoms are in Å from its middle. An atom's moment is the spin in its share of the cell, which can be a neighbour's dangling bond's. A small v is a vacancy.", "notes_with_values_in_HSE06_unless_they_name_another_method": ["Some of these results are doubtful; see the notes after them."], "band_gap_eV": {"HSE06": 6.54, "PBE0": 7.28, "r2SCAN": 5.68}, "binding_energies": {"at_fixed_charge": [{"reaction": "N_O(+1) + Sc_Mg(+1) → N_O–Sc_Mg(+2)", "binding_eV": {"HSE06": -0.59, "PBE0": -0.6, "r2SCAN": -0.54, "r2SCAN_in_the_large_cell": -0.53}}, {"reaction": "N_O(0) + Sc_Mg(+1) → N_O–Sc_Mg(+1)", "binding_eV": {"HSE06": 0.07, "PBE0": 0.06, "r2SCAN": 0.09, "r2SCAN_in_the_large_cell": 0.09}}, {"reaction": "N_O(-1) + Sc_Mg(+1) → N_O–Sc_Mg(0)", "binding_eV": {"HSE06": 1.0, "PBE0": 1.0, "r2SCAN": 1.05, "r2SCAN_in_the_large_cell": 1.03}}], "by_fermi_level_in_HSE06": [{"fermi_level": "the valence band's top", "reaction": "N_O(+4) + Sc_Mg(+1) + 3 e⁻ → N_O–Sc_Mg(+2)", "binding_eV": {"HSE06": -1.38}}, {"fermi_level": "mid-gap", "reaction": "N_O(-1) + Sc_Mg(+1) → N_O–Sc_Mg(0)", "binding_eV": {"HSE06": 1.0}}, {"fermi_level": "the conduction band's bottom", "reaction": "N_O(-1) + Sc_Mg(0) → N_O–Sc_Mg(0) + e⁻", "binding_eV": {"HSE06": 0.73}}], "between_neutral_defects_in_HSE06": {"binding_eV": {"HSE06": 4.82}, "with_their_carriers_in_the_crystal": []}, "further_apart_in_r2SCAN": {"charge": 0, "about": "Some pairings beyond nearest neighbours, on the nearest pair's kinds of site, each relaxed once at its spin, with no search. A negative energy means that it's bound more strongly.", "pairings": [{"sites_apart_Å": 3.64, "energy_above_the_nearest_pair_eV": {"r2SCAN": 0.61}}, {"sites_apart_Å": 4.7, "energy_above_the_nearest_pair_eV": {"r2SCAN": 0.66}}, {"sites_apart_Å": 4.7, "energy_above_the_nearest_pair_eV": {"r2SCAN": 0.67}}]}}, "stable_charges_in_HSE06": [2, 1, 0], "charge_transition_levels": [{"transition": "(+2/+1)", "above_valence_band_eV": {"HSE06": 0.41, "PBE0": 0.78, "r2SCAN": -0.21, "r2SCAN_in_the_large_cell": -0.18}, "below_conduction_band_in_HSE06_eV": 6.13}, {"transition": "(+1/0)", "above_valence_band_eV": {"HSE06": 1.51, "PBE0": 1.9, "r2SCAN": 0.81, "r2SCAN_in_the_large_cell": 0.81}, "below_conduction_band_in_HSE06_eV": 5.03}], "parts_alone": {"N_O": {"stable_charges_in_HSE06": [4, 3, 1, 0, -1], "charge_transition_levels": [{"transition": "(+4/+3)", "above_valence_band_eV": {"HSE06": 0.21, "PBE0": 0.58, "r2SCAN": -0.62, "r2SCAN_in_the_large_cell": -0.57}, "below_conduction_band_in_HSE06_eV": 6.33}, {"transition": "(+3/+1)", "above_valence_band_eV": {"HSE06": 0.29, "PBE0": 0.66, "r2SCAN": -0.79, "r2SCAN_in_the_large_cell": -0.75}, "below_conduction_band_in_HSE06_eV": 6.25}, {"transition": "(+1/0)", "above_valence_band_eV": {"HSE06": 1.07, "PBE0": 1.45, "r2SCAN": 0.42, "r2SCAN_in_the_large_cell": 0.43}, "below_conduction_band_in_HSE06_eV": 5.47}, {"transition": "(0/-1)", "above_valence_band_eV": {"HSE06": 2.45, "PBE0": 2.84, "r2SCAN": 1.77, "r2SCAN_in_the_large_cell": 1.76}, "below_conduction_band_in_HSE06_eV": 4.1}], "levels_of_metastable_charges_between": [{"transition": "(+3/+2)", "above_valence_band_eV": {"HSE06": 0.45, "PBE0": 0.82, "r2SCAN": -0.57, "r2SCAN_in_the_large_cell": -0.53}, "below_conduction_band_in_HSE06_eV": 6.09}, {"transition": "(+2/+1)", "above_valence_band_eV": {"HSE06": 0.12, "PBE0": 0.5, "r2SCAN": -1.01, "r2SCAN_in_the_large_cell": -0.98}, "below_conduction_band_in_HSE06_eV": 6.42}]}, "Sc_Mg": {"stable_charges_in_HSE06": [1, 0], "charge_transition_levels": [{"transition": "(+1/0)", "above_valence_band_eV": {"HSE06": 6.27, "PBE0": 6.65, "r2SCAN": 5.56, "r2SCAN_in_the_large_cell": 5.56}, "below_conduction_band_in_HSE06_eV": 0.27}]}}, "states": [{"method": "HSE06", "charge": 5, "stable_for_fermi_levels_eV": null, "net_spin_μB": 1, "structure": "One N lies between the sites, with 2 O at 1.35 to 1.36 Å and 4 Mg at 1.97 to 2.45 Å. One Sc lies on a 6-fold site of Mg, with 5 O at 1.94 to 2.10 Å. A 6-fold site of O is empty, 1.57 Å from the N and 2.27 Å from the Sc. Those two atoms are 3.19 Å apart. Of the host's other atoms, these have drawn apart: Mg–O from 2.10 to 2.75 Å. Its largest moments, in μB, are 0.55 on N, 0.17 on O and 0.15 on O.", "energy_eV": {"HSE06": -30.007}, "of_which_Kumagai_Oba_correction_eV": 4.839}, {"method": "HSE06", "charge": 4, "stable_for_fermi_levels_eV": null, "net_spin_μB": 0, "structure": "One N lies between the sites, with 2 O at 1.49 Å and 4 Mg at 1.89 to 2.53 Å. One Sc lies on a 6-fold site of Mg, with 5 O at 1.97 to 2.09 Å. A 6-fold site of O is empty, 1.35 Å from the N and 2.22 Å from the Sc. Those two atoms are 2.96 Å apart.", "energy_eV": {"HSE06": -30.197}, "of_which_Kumagai_Oba_correction_eV": 3.113}, {"method": "HSE06", "charge": 3, "stable_for_fermi_levels_eV": null, "net_spin_μB": 1, "structure": "One N lies 0.78 Å from a 6-fold site of O, with 1 O at 1.42 Å, 3 Mg at 1.99 to 2.36 Å and 1 Sc at 2.30 Å. One Sc lies on a 6-fold site of Mg, with 5 O at 2.00 to 2.10 Å and 1 N at 2.30 Å. Those two atoms are 2.30 Å apart. Of the host's other atoms, these have drawn apart: Mg–O from 2.10 to 2.87 Å and Mg–O from 2.10 to 2.87 Å. Its largest moments, in μB, are 0.69 on N and 0.16 on O.", "energy_eV": {"HSE06": -30.289}, "of_which_Kumagai_Oba_correction_eV": 1.793}, {"method": "HSE06", "charge": 2, "stable_for_fermi_levels_eV": [0.0, 0.41], "net_spin_μB": 2, "structure": "One Sc lies on a 6-fold site of Mg, with 5 O at 2.03 to 2.09 Å and 1 N at 2.25 Å. One N lies on a 6-fold site of O, with 5 Mg at 2.15 to 2.26 Å and 1 Sc at 2.25 Å. Those two atoms are 2.25 Å apart. Its largest moments, in μB, are 1.49 on N.", "energy_eV": {"HSE06": -30.445}, "of_which_Kumagai_Oba_correction_eV": 0.884, "nearest_atoms": ["Sc -1.13 0.00 0.00", "N 1.13 0.00 0.00", "O -3.15 0.00 0.00", "O -1.02 0.00 -2.08", "O -1.02 0.00 2.08", "O -1.02 2.08 0.00", "O -1.02 -2.08 0.00", "Mg 3.27 0.00 0.00", "Mg 1.11 0.00 2.26", "Mg 1.11 0.00 -2.26", "Mg 1.11 -2.26 0.00", "Mg 1.11 2.26 0.00", "O 1.06 -2.07 2.07", "O 1.06 2.07 2.07", "O 1.07 -2.07 -2.07", "O 1.07 2.07 -2.07", "O 3.17 0.00 -2.10", "O 3.17 0.00 2.10", "O 3.17 2.11 0.00", "O 3.17 -2.11 0.00"], "next_state_found": {"method": "HSE06", "higher_by_eV": {"HSE06": 0.73}, "net_spin_μB": 0, "structure": "One N lies 0.50 Å from a 6-fold site of O, with 1 O at 1.70 Å, 3 Mg at 2.03 to 2.17 Å and 1 Sc at 2.16 Å. One Sc lies on a 6-fold site of Mg, with 5 O at 2.09 to 2.11 Å and 1 N at 2.16 Å. Those two atoms are 2.16 Å apart. Of the host's other atoms, these have drawn apart: Mg–O from 2.10 to 2.85 Å and Mg–O from 2.10 to 2.86 Å."}}, {"method": "HSE06", "charge": 1, "stable_for_fermi_levels_eV": [0.41, 1.51], "net_spin_μB": 1, "structure": "One Sc lies on a 6-fold site of Mg, with 5 O at 2.09 to 2.10 Å and 1 N at 2.14 Å. One N lies on a 6-fold site of O, with 5 Mg at 2.13 to 2.17 Å and 1 Sc at 2.14 Å. Those two atoms are 2.14 Å apart. Its largest moments, in μB, are 0.77 on N.", "energy_eV": {"HSE06": -30.033}, "of_which_Kumagai_Oba_correction_eV": 0.26, "nearest_atoms": ["Sc -1.07 0.00 0.00", "N 1.07 0.00 0.00", "O -3.16 0.00 0.00", "O -1.06 -2.10 0.01", "O -1.06 0.01 -2.10", "O -1.05 0.00 2.10", "O -1.05 2.10 0.00", "Mg 3.20 0.00 0.01", "Mg 1.09 -2.17 0.04", "Mg 1.10 2.17 -0.04", "Mg 1.09 0.04 -2.17", "Mg 1.10 -0.04 2.17", "O 1.05 -2.07 -2.07", "O 1.05 2.07 2.07"]}, {"method": "HSE06", "charge": 0, "stable_for_fermi_levels_eV": [1.51, 6.54], "net_spin_μB": 0, "structure": "One N lies on a 6-fold site of O, with 1 Sc at 2.00 Å and 5 Mg at 2.10 Å. One Sc lies on a 6-fold site of Mg, with 1 N at 2.00 Å and 5 O at 2.12 to 2.21 Å. Those two atoms are 2.00 Å apart.", "energy_eV": {"HSE06": -28.52}, "of_which_Kumagai_Oba_correction_eV": 0, "nearest_atoms": ["N 1.00 0.00 0.00", "Sc -1.00 0.00 0.00", "Mg 1.06 -2.10 0.00", "Mg 1.05 0.00 2.10", "Mg 3.10 0.00 0.00", "Mg 1.05 0.00 -2.10", "Mg 1.05 2.10 0.00", "O -1.12 -2.12 0.00", "O -1.11 0.00 -2.12", "O -1.12 0.00 2.12", "O -1.11 2.13 0.00", "O -3.21 0.00 0.00"]}, {"method": "HSE06", "charge": -1, "stable_for_fermi_levels_eV": null, "net_spin_μB": 1, "structure": "One N lies on a 6-fold site of O, with 5 Mg at 2.05 to 2.08 Å and 1 Sc at 2.08 Å. One Sc lies on a 6-fold site of Mg, with 1 N at 2.08 Å and 5 O at 2.20 to 2.23 Å. Those two atoms are 2.08 Å apart. Its largest moments, in μB, are 0.73 on Sc.", "energy_eV": {"HSE06": -21.502}, "of_which_Kumagai_Oba_correction_eV": 0.113}], "search": {"charges_tried": [-2, -1, 0, 1, 2, 3, 4, 5, 6], "r2SCAN_relaxations_in_the_small_cell": 443, "r2SCAN_relaxations_in_the_main_cell": 39, "HSE06_relaxations": 21}, "host_crystal": {"lattice": "relaxed in r²SCAN", "primitive_cell_Å": ["2.1022 -2.1022 0.0000", "-2.1022 0.0000 -2.1022", "2.1022 2.1022 0.0000"], "atoms_Å": ["Mg 0.0000 0.0000 0.0000", "O 2.1022 0.0000 0.0000"], "static_permittivity_in_r2SCAN_xx_yy_zz": [9.8, 9.8, 9.8], "supercells": {"small": {"atoms": 78, "nearest_image_Å": 9.9}, "main": {"atoms": 160, "nearest_image_Å": 12.6, "matrix": [[1, 4, 5], [-1, -2, 3], [3, -2, -1]], "k_point": [0.23, -0.23, -0.25]}, "large": {"atoms": 350, "nearest_image_Å": 16}}}, "notes_on_the_results": {"notes_with_values_in_HSE06_unless_they_name_another_method": ["N_O(+4) has a charge correction of 2.9 eV, so its energy is less sure."]}, "run_times": ["search of many r²SCAN relaxations, four at a time, in the small cell, 12 runs (78 atoms): 462 to 1,569 s each on 16 vCPUs (AMD EPYC).", "r²SCAN relaxation, in the main cell, 43 runs: 43 to 380 s each on 8 vCPUs (AMD EPYC, Intel Xeon).", "HSE06 band edges, in the primitive cell (2 atoms): 10 s on 32 vCPUs (AMD EPYC).", "r²SCAN band edges, in the primitive cell, 2 runs (2 atoms): 6 to 21 s each on 32 vCPUs (AMD EPYC).", "HSE06 relaxation, in the main cell, 22 runs: 5 to 21 s each on one H100.", "r²SCAN relaxation, in the large cell, 7 runs: 5 to 14 s each on one H100.", "PBE0 relaxation, in the main cell, 7 runs: 5 to 9 s each on one H100.", "PBE0 band edges, in the primitive cell (2 atoms): 7 s on 32 vCPUs (AMD EPYC)."]}